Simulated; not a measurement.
{"formula": "Ag2FeSnS4", "space_group": "I-42m", "property": "magnetic ground state among collinear orders", "method": {"name": "r²SCAN", "program": "dft", "known_error": "On insulators without a U in our tests, it told rightly whether a magnet has a net moment or is an antiferromagnet in 124 of 135, missed measured ordered moments by 0.4 μB on average, and gave an order to 9 of 22 that really have none."}, "notes": ["The moments are spins alone, and a site's is that within a sphere whose radius is about 0.4 of its atom's shortest bond.", "The values with spin–orbit coupling rest on a further run, with no atom moved and the spins started along c. All the others leave it out."], "caution": "Some of these results are doubtful; see the notes after them.", "structure": {"cell": {"a": 5.544, "c": 11.897}, "sites": [["Ag", "4d", 0, 0.5, 0.25], ["Fe", "2a", 0, 0, 0], ["Sn", "2b", 0, 0, 0.5], ["S", "8i", 0.2408, 0.2408, 0.1139]], "relaxed_in": "r²SCAN", "starting_structure": "a calculated one from the Materials Project"}, "values": {"magnetic_order": "antiferromagnetic", "kind_of_order_is_decided_in_this_method": true, "net_moment_μB_per_formula_unit": 0.0, "site_moments_μB": {"Fe": [3.27, -3.27], "S": [0.05, -0.05]}, "with_spin_orbit": {"sizes_of_spin_moments_μB": {"Fe": 3.27}}, "without_it_on_the_same_k_points": {"sizes_of_spin_moments_μB": {"Fe": 3.27}}, "list_of_orders": [{"order": "the ground state's order (spins opposed in half of the Fe–Fe pairs at 5.54 Å and half at 7.12 Å)", "energy_meV_per_magnetic_atom": -12.0}, {"order": "spins opposed in all of the Fe–Fe pairs at 5.54 Å and half at 7.12 Å", "energy_meV_per_magnetic_atom": -11.3}, {"order": "spins opposed in none of the Fe–Fe pairs at 5.54 Å and all at 7.12 Å", "energy_meV_per_magnetic_atom": -3.9}, {"order": "parallel spins", "energy_meV_per_magnetic_atom": 0}]}, "ground_state": {"method": "r²SCAN", "program": "dft", "energy_above_hull_meV_per_atom": 26}, "notes_on_the_results": {"notes": ["By their coarse meshes of k-points, the list's energies can be several meV off.", "Spins are opposed in half of the Fe–Fe pairs at 5.54 Å and in half at 7.12 Å. The spins form alternating (101) layers, 5.0 Å apart.", "This is the lowest state found from five collinear starts. The list's distances and energies, per Fe, are from rougher runs with fewer k-points, on the structure relaxed from parallel spins. With the full k-points, and relaxed only where that promised a gain, this state lies 11.1 meV per Fe below parallel spins. The list leaves out the state without moments, which lies at +2430.", "Without a U, the gap in r²SCAN of a compound with moments on an open d shell can be several times too narrow."]}}